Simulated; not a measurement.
{"formula": "RbF", "space_group": "Fm-3m", "property": "the electronic and static permittivities, Born charges and optical vibrations at Γ", "method": {"name": "the dielectric response, starting from the crystal as relaxed in RPBE", "program": "our DFT code", "run_in": "RPBE", "as_run": ["Our DFT code calculated the response to a field and the vibrations at Γ by perturbation theory in RPBE, for the relaxed crystal."], "by_quantity": ["birefringence: RPBE, of the electrons alone, at long wavelengths; in size", "refractive index: RPBE, of the electrons alone, at long wavelengths"], "in_general": "Perturbation theory gives the electronic permittivity and, except in most magnets, the Born charges. Where it can't take the ground state's functional, another stands in. Harmonic vibrations give the ions' part. Against measurements, r²SCAN's electronic permittivity was typically 5% off (HSE06's 2%), at worst 31% high or 66% low, and the top frequency 3%. Across 120 crystals, r²SCAN's static permittivity was typically 4% off below 20, and 21% above. Our DFT code gives the electrons' response and force constants. A repeat uses VASP. Our own scripts take slopes where runs give only forces or Berry phases, impose symmetry and sum rules, find the modes, and apply Gonze and Lee's formulas."}, "notes": ["Our DFT code calculated the response to a field and the vibrations at Γ by perturbation theory in RPBE, for the relaxed crystal."], "structure": {"cell": {"a": 5.923}, "sites": [["Rb", "4a", 0, 0, 0], ["F", "4b", 0.5, 0.5, 0.5]], "relaxed_in": "RPBE", "starting_structure": "a measured one from the Crystallography Open Database"}, "values": {"electronic_permittivity": 1.96, "static_permittivity": 9.3, "refractive_index": 1.401, "birefringence": 0, "lowest_optical_vibration_at_Γ_in_cm⁻¹": 108, "highest_vibration_at_Γ_without_the_longitudinal_shift_in_cm⁻¹": 108, "highest_vibration_at_Γ_with_the_longitudinal_shift_in_cm⁻¹": 234}, "notes_on_the_results": {"notes": ["Electronic permittivity ε∞, with the ions held: 1.96. Well below the gap and above the vibrations, the mean gives a refractive index of 1.401.", "Born charges in e, as means over directions: Rb +1.18, F −1.18.", "Static permittivity, with the ions free and the cell held: 9.26. The ions' part comes from the vibration at 108 cm⁻¹, whose kinetic energy is 82% F and 18% Rb.", "Optical vibrations at Γ, without the longitudinal shift, in cm⁻¹: 108* (×3). Those marked * are infrared-active. With the field that a long polar wave brings, the highest frequency in any direction is 234 cm⁻¹."]}, "run_times": {"this_calculation": ["Our DFT code, RPBE DFPT Γ-point phonons, permittivity and Born charges with their ground state (2 atoms, 6×6×6 k-mesh): 3 s on 4 vCPUs (Intel Xeon)."]}}